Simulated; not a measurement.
{"formula": "Cu4HfS4", "space_group": "I-42m", "property": "piezoelectric response", "method": {"name": "r²SCAN, from the Berry phases and stresses of strained cells, the Born charges and the vibrations at Γ, at 0 K", "program": "dft", "known_error": "In our tests of r²SCAN on three crystals like wurtzite, d₃₃ was 2 to 20% from the measured one, and a soft crystal's coefficients, or those whose electrons' and atoms' parts largely cancel, can be much further off."}, "notes": ["The coefficients are the independent ones of one domain, in Voigt's notation, with x along a and y in the plane of a and b. e is for a held strain, and d for a free crystal. Both change sign in the inverted crystal.", "The values leave out spin–orbit coupling.", "The remaining notes are on the crystal's structure and ground state.", "r²SCAN puts Cu's and Ag's filled d levels too high, so such a compound's gap is typically 0.6 to 1.1 eV too narrow, and can close."], "values": {"largest_longitudinal_e_C_per_m2": 0.05, "largest_longitudinal_d_pC_per_N": 0.5, "largest_shear_d_pC_per_N": 2.6, "size_of_hydrostatic_d_pC_per_N": 0.0, "largest_longitudinal_g_mV_m_per_N": 6.6, "largest_thickness_coupling_k2_percent": 0.0, "largest_shear_thickness_coupling_k2_percent": 0.1, "largest_clamped_film_e31f_C_per_m2": 0.12, "largest_harvesting_figure_GPa": 0.2, "e_C_per_m2": {"e14": 0.0, "e36": -0.12}, "d_pC_per_N": {"d14": -0.1, "d36": -2.6}, "elastic_constants_GPa": {"C11": 131, "C12": 51.6, "C13": 61.7, "C33": 111, "C44": 35.5, "C66": 47.7}}, "structure": {"cell": {"a": 5.525, "c": 10.73}, "sites": [["Cu", "4c", 0, 0.5, 0], ["Cu", "4e", 0, 0, 0.2596], ["Hf", "2a", 0, 0, 0], ["S", "8i", 0.2501, 0.2501, 0.3724]], "relaxed_in": "r²SCAN", "starting_structure": "a calculated one from the Alexandria database"}, "ground_state": {"method": "r²SCAN", "program": "dft", "energy_above_hull_meV_per_atom": 57, "magnetic_order": "none"}, "notes_on_the_results": {"notes": ["The longitudinal e is largest in size along (x, y, z) = (0.58, 0.58, 0.58), at −0.05 C/m². Of that, −0.03 comes from the electrons with the atoms held, and −0.02 from the atoms' shifts.", "A plate's most nearly longitudinal thickness vibration has a coupling k² of under 0.1%, however the plate is cut. A shear thickness vibration's k² is up to 0.1%, with the normal along (x, y, z) = (0.68, 0.00, 0.73). Its motion is along (x, y, z) = (0.00, 1.00, 0.00), with an e of 0.06 C/m² in size and a stiffness at zero field of 41.1 GPa. The static permittivity along that normal is 9.0.", "In a film that its substrate holds in the plane, the transverse coefficient e₃₁,f, which is the charge on its faces for a stretch in the plane, is up to 0.12 C/m² in size, with the film's normal along c. With that normal, e₃₁,f is −0.12 C/m² for a stretch along (x, y, z) = (0.71, 0.71, 0.00), against +0.12 for one across that. Of the −0.12, −0.06 comes from the electrons with the atoms held, and −0.06 from the atoms' shifts, to which the vibration at 408 cm⁻¹ (88% S and 11% Hf, by kinetic energy) gives −0.17. The harvesting figure e₃₁,f²/ε is up to 0.20 GPa, with the normal along c, where the film's relative permittivity is 8.8.", "In size, the largest longitudinal d is 0.5 pC/N, along (x, y, z) = (0.58, 0.58, 0.58). The largest voltage coefficient g of a plate with electrodes on its faces, which is d over the free crystal's permittivity, both along its normal, is 6.6 mV m/N, along (x, y, z) = (0.58, 0.58, 0.58). The largest shear coefficient of any cut is 2.6 pC/N in size, with the field along c, and the shear in the plane normal to the field. The crystal isn't polar, so an equal pressure on all sides gives no polarisation."]}, "run_times": {"this_property": ["r²SCAN DFPT Γ-point phonons, permittivity and Born charges with their ground state (9 atoms, 5×5×5 k-mesh, further k-points of its own for the field's response): 30 s on 16 vCPUs (AMD EPYC).", "r²SCAN single point with Berry-phase polarisation, 5 runs (9 atoms, 6×6×6 k-mesh): 31 to 57 s each on 4 vCPUs (Intel Xeon), summing to 3.4 min.", "Together these used 22 vCPU-minutes."]}}